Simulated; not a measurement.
{"formula": "Ca2SnO4", "space_group": "Pbam", "property": "a calculation that gave no result", "of": {"calculation": "a search for hops corrected by DFT", "settings": {"ion": "O", "by": "vacancy", "directions": 1}}, "method": {"name": "a search for hops corrected by DFT, for the crystal as relaxed in r²SCAN", "program": "UPET 0.3.1, and the DFT code"}, "notes": ["The remaining notes are on the crystal's structure and ground state.", "The gap in r²SCAN is typically 20 to 30% too narrow, by our tests."], "structure": {"cell": {"a": 5.745, "b": 9.714, "c": 3.266}, "sites": [["Ca", "4g", 0.0703, 0.3183, 0], ["Sn", "2b", 0, 0, 0.5], ["O", "4g", 0.2274, 0.0484, 0], ["O", "4h", 0.1356, 0.8072, 0.5]], "relaxed_in": "r²SCAN", "starting_structure": "a measured one from the Crystallography Open Database"}, "ground_state": {"method": "r²SCAN", "program": "dft", "energy_above_hull_meV_per_atom": 0, "magnetic_order": "none"}, "notes_on_the_results": {"notes": ["No barrier is given for O by vacancies, since DFT didn't settle the saddle in 10 steps from the learned potential's structure. The search ran in the learned potential PET-MAD, in a supercell of 56 atoms that repeats every 8.7 Å, with the crystal's lattice held. The vacancy is made by removing O²⁻, against a uniform background charge. As the potential relaxes it in this supercell, without DFT, the vacancy is lowest at O2. It is 0.30 eV higher at O1. In r²SCAN, O1 is the lowest, and O2 is 0.47 eV higher. As DFT relaxed O1, an atom moved 0.8 Å, so its energy may be another form's. Energies are counted from the vacancy's lowest form, and the potential's values, in the same supercell, are in brackets. Those come from structures that the potential relaxed and DFT didn't. The vacancy's hops calculated in r²SCAN are one from O1 to O1, of 3.27 Å along c, with its saddle at 0.89 eV (1.90); one from O1 to O2, of 2.90 Å, at 1.08 eV (2.25); one from O1 to O2, of 3.10 Å, at 1.54 eV (2.20); one from O2 to O2, of 3.08 Å in the ab plane, at 1.98 eV (2.34). DFT's steps broke off before they had settled the saddle at 1.98 eV, so that energy is only the last step's, and is no result. The potential's own energies, on structures that it relaxed and DFT didn't, give 1.90 eV in this supercell. Taken as they stand, DFT's give a path along c at 0.89 eV. That figure comes from a run that broke down, so it is no result. The potential's own figures are also in doubt, since the top of a hop that may decide the barrier changes from 1.90 to 0.39 eV between supercells of 56 and 224 atoms. So large a fall of the potential's barrier probably isn't an effect of the cell's size. In 16 of 18 such falls that we tested, the saddle had slid off as it was relaxed again in the larger cell. Within one search, any second potential only recalculates the energies, with no atom moved, and its figures aren't given here."]}, "run_times": {"this_calculation": ["The learned potential PET-MAD, relaxations and nudged elastic bands for a vacancy's hops (55 atoms, at least 9 paths, minima and saddles relaxed again with 223 atoms): 5.6 min on 16 vCPUs (AMD EPYC).", "The learned potential PET-MAD, finite-difference Hessian to precondition DFT's steps, 6 runs (55 atoms): 37 to 48 s each on 4 vCPUs (AMD EPYC), summing to 4.2 min.", "r²SCAN single point, 49 runs (55 atoms, 1 k-point, charged cell): 9 to 22 s each on 4 vCPUs (AMD EPYC), summing to 9.5 min.", "Together these used 2.4 vCPU-hours."]}}